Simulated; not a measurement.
{"material": "amorphous Si₆₉N₁₆H₁₅ at 2.211 g/cm³", "nominal_atomic_percent": {"H": 15.0, "N": 16.0, "Si": 69.0}, "how_its_cells_were_made": "Learned potentials (NEPs) cooled 6 melts of about 110 atoms (starting temperature 2600 to 3100 K) at 6.2 to 22 K/ps, at the stated density. Of several coolings of each, the amorphous one of lowest energy was annealed by the learned potential PET-MAD. The amorphous ones were 6 from NEP89. VASP, in r²SCAN+rVV10 without spin, then relaxed each glass's atoms at 0 K. Springs hindered gas molecules from forming while it was hot, and where there is Si they also hinder any O from bonding to C or H. The density is an input. So fast a quench leaves far more dangling bonds than a real film has, and the composition may really crystallise or unmix.", "cell": "Number 2 of 6. One cell's values scatter about the glass's.", "atoms_in_the_cell": {"H": 17, "N": 17, "Si": 76}, "structure": {"method": "A learned potential's quench, last relaxed in r²SCAN+rVV10 by our DFT code.", "cubic_cell_side_angstrom": 12.153, "positions_angstrom": {"H": [[11.59, 8.72, 8.84], [1.54, 6.28, 8.54], [11.15, 10.11, 10.35], [4.6, 8.6, 11.6], [0.38, 0.99, 10.56], [9.88, 11.68, 7.63], [5.89, 8.53, 9.18], [11.07, 1.12, 6.41], [5.64, 0.76, 10.83], [10.91, 6.87, 2.44], [8.65, 2.09, 7.48], [10.87, 11.24, 5.45], [0.15, 10.58, 12.04], [10.12, 11.75, 10.47], [6.63, 12.07, 8.05], [10.37, 5.39, 0.47], [6.41, 2.41, 9.5]], "N": [[1.09, 4.4, 4.38], [2.27, 9.09, 0.6], [1.32, 3.01, 9.13], [1.96, 6.87, 2.85], [7.38, 4.35, 8.09], [0.6, 2.13, 2.69], [1.76, 11.89, 1.38], [0.37, 6.93, 0.53], [3.92, 11.14, 11.71], [9.76, 4.47, 6.8], [4.36, 0.94, 1.77], [2.53, 4.27, 1.71], [12.14, 4.65, 2.05], [10.53, 3.17, 4.06], [0.44, 9.31, 2.22], [10.42, 2.51, 1.18], [0.64, 3.21, 11.97]], "Si": [[3.41, 9.49, 11.52], [9.2, 11.86, 11.64], [4.95, 9.99, 6.49], [8.26, 6.39, 1.61], [10.81, 11.69, 3.68], [5.05, 2.34, 0.93], [10.3, 5.99, 7.65], [1.75, 10.24, 7.37], [5.16, 11.74, 8.13], [1.1, 10.35, 0.99], [2.65, 11.78, 4.38], [5.04, 5.96, 0.51], [12.04, 3.06, 1.35], [9.53, 2.67, 2.68], [1.78, 7.14, 9.75], [11.86, 7.06, 6.23], [6.29, 3.89, 9.38], [4.7, 6.24, 7.53], [0.99, 0.44, 2.85], [5.23, 11.51, 10.54], [3.24, 0.29, 0.56], [10.46, 8.98, 11.02], [6.8, 11.27, 3.12], [6.99, 5.88, 7.28], [1.48, 5.09, 2.81], [7.83, 4.17, 2.13], [1.34, 7.93, 1.57], [11.37, 5.97, 1.37], [1.25, 5.11, 6.02], [4.26, 3.95, 4.35], [5.19, 1.98, 5.26], [6.95, 6.14, 4.95], [4.75, 8.42, 8.22], [8.9, 3.48, 7.97], [5.54, 7.73, 3.88], [11.99, 7.18, 11.01], [10.18, 10.54, 6.72], [4.74, 0.38, 3.4], [6.56, 4.06, 4.01], [3.95, 1.4, 7.33], [2.23, 3.92, 0.02], [3.51, 2.17, 11.35], [8.99, 6.18, 3.92], [0.22, 1.84, 6.28], [3.05, 2.75, 9.07], [3.44, 5.75, 5.67], [10.32, 7.94, 4.61], [7.65, 2.29, 5.17], [3.12, 7.49, 4.14], [7.23, 2.87, 0.36], [4.15, 4.75, 9.19], [9.59, 9.9, 0.94], [6.28, 7.64, 1.68], [6.75, 4.88, 11.41], [8.35, 8.49, 10.11], [9.43, 4.08, 5.11], [10.97, 9.5, 2.87], [2.79, 9.16, 9.23], [0.31, 3.67, 7.78], [11.89, 9.1, 7.43], [10.42, 5.61, 10.11], [6.62, 9.64, 4.86], [4.24, 4.25, 2.05], [0.27, 2.48, 10.41], [8.61, 0.67, 3.58], [7.27, 10.46, 11.11], [7.21, 9.79, 1.22], [9.36, 2.09, 11.95], [10.25, 3.26, 9.98], [8.47, 7.6, 7.84], [0.12, 2.93, 4.2], [2.03, 0.34, 6.55], [3.22, 5.77, 11.06], [8.49, 6.43, 11.31], [2.85, 9.61, 5.34], [8.64, 9.01, 5.93]]}}, "density": {"method": "It's an input.", "g_per_cm3": 2.21}, "pressure": {"method": "The static pressure at that density, in r²SCAN+rVV10 by our DFT code.", "known_error": "It was within 1.5 GPa of VASP's in 19 films. It depends on the quench, and isn't a prediction of a deposited film's stress.", "gpa": -1.3}, "thermal_conductivity": {"method": "Calculated by the harmonic theory of Allen and Feldman, in r²SCAN+rVV10 without spin, by our plane-wave PAW DFT code. That relaxed the cell's atoms again at its volume, to 0.003 eV/Å, and found its force constants by perturbation theory, at 500 eV and the k-point (¼, ¼, ¼). They were interpolated to 4×4×4 wavevectors. The long-ranged forces of the Born charges are left out in this cell, where the filled and empty levels at that k-point, which may be a defect's, lie within 0.5 eV, and the levels there are smeared by 0.05 eV. A mode's diffusivity sums its couplings to the others by the heat flux, and we gave that sum's delta function a Gaussian's standard deviation of 1.2 meV, which is four spacings of the lower half of the modes. The modes have Bose–Einstein statistics, and the structure is frozen at every temperature. Anharmonicity, the long free paths of sound waves, any electrons' heat and a film's interfaces are left out.", "known_error": "It failed its check, and can read far too low. For 17 films of silicon nitride, silicon and carbon at room temperature, it gave a median 0.7 of the measured value, and 0.4 to 1.0 for eight in ten. It told them apart no better than one constant does. Hydrogenated silicon came out at a third of the measured value, and a bulk diamond-like carbon at under a tenth. Three carbon films read 0.8 to 1.5 at room temperature, and 0.4 to 0.9 at 100 K.", "cautions": ["Some of these results are doubtful; see the notes after them."], "at_300_k_w_per_m_k": 0.676, "along_x_y_and_z_at_300_k_w_per_m_k": [0.656, 0.649, 0.725], "by_temperature_w_per_m_k": {"100 K": 0.385, "150 K": 0.517, "200 K": 0.597, "250 K": 0.645, "300 K": 0.676, "400 K": 0.712, "500 K": 0.73, "600 K": 0.741}, "notes_on_the_results": {"cautions": ["In this cell, halving or doubling the Gaussian changes the value at 100 K by 15%."]}}, "run_times": ["r²SCAN+rVV10 relaxation, perturbation theory and Allen–Feldman sums in our DFT code (110 atoms): 1,587 s on 16 vCPUs (AMD EPYC)."]}